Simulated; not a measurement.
{"formula": "Rb3Mn2Cl2F5", "space_group": "I4/mmm", "property": "magnetic ordering temperature, exchange couplings and magnons", "method": {"name": "r²SCAN+U (U = 1.7 eV on Mn) fit to collinear orders' energies, with a classical Monte Carlo", "program": "The DFT code and UppASD 6.0.2", "known_error": "On oxides and fluorides with a U it was mostly too low, and came within a quarter of the measured ordering temperature for 7 of 9 in our first test but only 1 of 11 in a second, where it gave 0.1 to 2 times the measured one, and it was far too high for a ferromagnetic iodide."}, "notes": ["The couplings are from the energies of collinear orders, with the relaxed crystal held. 13 runs were made, in cells of up to 24 atoms. The k-meshes have 24 to 49 points.", "The Curie–Weiss temperature is much rougher than an ordering temperature, and can have the wrong sign where couplings compete.", "A coupling's neighbours are the number of such pairs that an atom of its first site has, on average.", "With the same couplings, quantum spins S would have mean-field and Curie–Weiss temperatures (S + 1)/S times as large as these classical ones.", "With a U the couplings and magnons may still be too strong. Classical spins order too low, which can hide that in the temperature.", "The remaining notes are on the crystal's structure and ground state.", "In our tests on five chlorides and bromides, the gap in r²SCAN with a U was up to 1.5 eV too narrow. We have tested no fluoride, whose gap may be several eV too narrow.", "r²SCAN+U can choose the wrong magnetic order, or give one to a crystal that really has none."], "caution": "Some of these results are doubtful; see the notes after them.", "structure": {"cell": {"a": 4.378, "c": 24.155}, "sites": [["Rb", "2a", 0, 0, 0], ["Rb", "4e", 0, 0, 0.1691], ["Mn", "4e", 0, 0, 0.4137], ["Cl", "4e", 0, 0, 0.3091], ["F", "2b", 0, 0, 0.5], ["F", "8g", 0, 0.5, 0.0843]], "relaxed_in": "r²SCAN+U (U = 1.7 eV on Mn)", "starting_structure": "a calculated one from the Alexandria database"}, "values": {"neel_temperature_K": 36, "mean_field_temperature_K": 72, "curie_weiss_temperature_K": -76, "model_keeps_the_order": true, "magnon_bandwidth_meV": 7.3, "fastest_magnon_speed_km_per_s": 3.0, "mean_spins_with_what_they_induce_μB": {"Mn": 5.0}, "chief_couplings": [{"pair": "Mn–Mn", "distance_Å": 4.17, "neighbours": 1, "spins": "opposed", "J_meV": -5.15}, {"pair": "Mn–Mn", "distance_Å": 4.38, "neighbours": 4, "spins": "opposed", "J_meV": -3.49}, {"pair": "Mn–Mn", "distance_Å": 6.05, "neighbours": 4, "spins": "parallel", "J_meV": -0.1}, {"pair": "Mn–Mn", "distance_Å": 6.19, "neighbours": 4, "spins": "parallel", "J_meV": -0.06}]}, "ground_state": {"method": "r²SCAN+U", "program": "dft", "energy_above_hull_meV_per_atom": 16, "magnetic_order": "antiferromagnetic"}, "notes_on_the_results": {"notes": ["They are fitted to E = −Σ J e·e over pairs of unit vectors, so a positive J favours parallel spins. There are 6 couplings, out to 8.5 Å, which take in those of longer bonds. Of the couplings, 2 are too small to tell from none, and taken as none. The fit misses the energies by 0.02 meV per spin, where those energies span 19 meV per spin.", "All of one atom's couplings add up to: Mn +18.5 meV. In such a sum each counts as positive where it favours this order. In the model, parallel spins lie 19 meV per spin above this order, with the structure held.", "In the model this order is stable against every small turn, so no spiral, canting or other order lies lower.", "In one direction its order has next to no stiffness, since its layers or chains are hardly coupled or since couplings cancel, and a lone layer or chain of such spins never quite orders. So the Monte Carlo's figure is only an estimate: the temperature at which the order spreads across the finite sample that was simulated, or across one of its layers. Whether and where the real crystal orders would depend on its anisotropy and on quantum fluctuations, which are left out.", "The magnons are from linear spin-wave theory without anisotropy. The long waves' speed in the slowest direction couldn't be settled."]}, "run_times": {"this_property": ["r²SCAN+U single point, 9 runs (spin-polarised): from 15 s (12 atoms, 49 k-points) to 59 s (24 atoms, 24 k-points) on 4 vCPUs (Intel Xeon), summing to 5.4 min.", "r²SCAN+U single point, 4 runs (24 atoms, 36 k-points, spin-polarised): 15 to 23 s each on 16 vCPUs (Intel Xeon), summing to 72 s.", "UppASD, classical Heisenberg Monte Carlo temperature scan with the model's ground state and spin waves (4 spins and 26 couplings per cell, supercells of some thousands of spins): 29 s on 16 vCPUs (Intel Xeon).", "Together these used 48 vCPU-minutes."]}}